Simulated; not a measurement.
{"formula": "Cs4PbGe3Cl12", "space_group": "Im-3m", "property": "spin–orbit splittings at the band edges", "method": {"name": "r²SCAN with spin–orbit coupling", "program": "dft", "known_error": "In our tests on 11 semiconductors with no atom heavier than tellurium, r²SCAN's split-off energies were typically 5% under the measured ones (in Carrier and Wei, arXiv:cond-mat/0403409), while its gaps are usually too narrow, and its spin splittings have had only one test against measurement (Sakano et al., arXiv:1205.3005)."}, "notes": ["The bands, and so the gap, were made self-consistent with spin–orbit coupling, with no atom moved.", "The crystal has an inversion, which with time reversal keeps every level twofold, so no band's spins are split.", "The remaining notes are on the crystal's structure and ground state.", "Without spin–orbit coupling, the gap in r²SCAN+rVV10 of a compound of Pb, Bi or Po can be far wider than the real one, as it is in PbTe and Bi₂Te₃.", "With spin–orbit coupling a gap in r²SCAN+rVV10 is usually too narrow, so it needn't be nearer the real one than the gap without."], "values": {"r²SCAN_gap_without_the_coupling_eV": 1.21, "r²SCAN_gap_with_the_coupling_eV": 0.75, "valence_top_at": "H", "conduction_bottom_at": "H", "valence_spin_splitting_meV": 0, "valence_spin_splitting_coefficient_α_eV_Å": 0, "conduction_spin_splitting_meV": 0, "conduction_spin_splitting_coefficient_α_eV_Å": 0}, "structure": {"cell": {"a": 10.671}, "sites": [["Cs", "8c", 0.25, 0.25, 0.25], ["Pb", "2a", 0, 0, 0], ["Ge", "6b", 0, 0.5, 0.5], ["Cl", "12d", 0.25, 0, 0.5], ["Cl", "12e", 0.2603, 0, 0]], "relaxed_in": "r²SCAN+rVV10", "starting_structure": "a calculated one from the Alexandria database"}, "ground_state": {"method": "r²SCAN+rVV10", "program": "dft", "energy_above_hull_meV_per_atom": 28, "magnetic_order": "none"}, "notes_on_the_results": {"notes": ["Without the coupling, the conduction edge at H is a threefold level. With it, the second pair of levels there lies 563 meV higher than the first, and the third 563 meV higher. The closest fit to one threefold level has a split-off energy of 563 meV. That doesn't count as a value, since without the coupling another level lies 1.15 eV higher, and the coupling here may be strong enough to mingle the two.", "Without the coupling, the valence edge isn't a threefold level that lies clear of the other bands, so it gets no split-off energy."]}, "run_times": {"this_property": ["r²SCAN single point, 2 runs (20 atoms): 16 s (3×3×3 k-mesh) and 24 s (4×4×4 k-mesh) on 4 vCPUs (Intel Xeon).", "r²SCAN single point with band energies (20 atoms, 3×3×3 k-mesh, bands at 22 k-points): 19 s on 16 vCPUs (Intel Xeon).", "r²SCAN single point with band energies (20 atoms, 3×3×3 k-mesh, bands at 11 k-points): 37 s on 4 vCPUs (Intel Xeon).", "r²SCAN+SOC single point with band energies (20 atoms, 3×3×3 k-mesh, with a search for the band edges over many further k-points): 32 s on 16 vCPUs (Intel Xeon).", "Together these used 19 vCPU-minutes."]}}